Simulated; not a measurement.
{"formula": "Cu2HgSiS4", "space_group": "I-42m", "property": "lattice thermal conductivity", "of": {"temperature_K": 600}, "method": {"name": "the phonons' Boltzmann equation with three-phonon, four-phonon and isotope scattering, and wave-like tunnelling between branches, on forces from r²SCAN", "program": "The DFT code, phono3py 4.13 and FourPhonon 1.3, with our own scripts for the force constants", "known_error": "In our tests near 300 K, some in PBEsol, crystals that were too anharmonic for this method or had imaginary modes came out at 0.3 to 4 times the measured value."}, "notes": ["The crystal is taken as perfectly ordered, and any mixing of its elements on one kind of site, as in a solid solution, would usually lower the conductivity, and greatly if their masses differ widely.", "Wavevectors q are in the reciprocal axes of the conventional cell.", "The values leave out spin–orbit coupling.", "The remaining notes are on the crystal's structure and ground state.", "r²SCAN puts Cu's and Ag's filled d levels too high, so such a compound's gap is typically 0.6 to 1.1 eV too narrow, and can close."], "caution": "Some of these results are doubtful; see the notes after them.", "structure": {"cell": {"a": 5.467, "c": 10.276}, "sites": [["Cu", "4d", 0, 0.5, 0.25], ["Hg", "2a", 0, 0, 0], ["Si", "2b", 0, 0, 0.5], ["S", "8i", 0.2167, 0.2167, 0.3692]], "relaxed_in": "r²SCAN", "starting_structure": "a calculated one from the Alexandria database"}, "values": {"conductivity_W_per_m_K": null}, "ground_state": {"method": "r²SCAN", "program": "dft", "energy_above_hull_meV_per_atom": 0, "magnetic_order": "none"}, "notes_on_the_results": {"notes": ["The conductivity isn't settled, since at 600 K the calculated widths of its phonons are on average 10.0% of their frequencies, and we trust this perturbation theory only up to 8%. The fitted force constants give no imaginary phonon.", "The solution itself came to 0.81 W/(m K), as a mean over directions. That and the figures below may be far off, and count as no values. In our tests, crystals that were too anharmonic mostly came out at 0.4 to 0.9 times their measured conductivities, but CuI at 4 times. The force constants were fitted to the forces in 140 randomly displaced supercells, with Born charges found by perturbation theory with r²SCAN.", "By direction, the solution came to 0.93 W/(m K) in the plane of a and b, and 0.57 along c.", "The heat capacity is 2.09 MJ/(m³ K). In displacements as large as classical thermal motion's, the cubic forces are 30% of the harmonic ones. The strongest bonds set that figure, which says little of a loosely held atom. Over all the modes, most of which carry little heat, the phonons' widths are on average 10.0% of their frequencies. Four-phonon collisions make 43% of the scattering of those that carry the heat.", "Half of the heat is carried by phonons below 26 cm⁻¹, and nine tenths below 89, in a spectrum that reaches 524 and whose widest gap runs from 381 to 471. Half is carried by free paths of over 22 nm, in modes that hold 0.22% of the heat capacity. Half is carried by phonons that are faster than 2.0 km/s, and half by those that live longer than 9.4 ps. These medians follow whichever modes still carry the heat, so more scattering can raise them.", "By frequency, in steps of 20 cm⁻¹ from zero, the shares of the heat are 25, 43, 9, 11, 5, 1, 0, 0 and 0%, with 5% above 180. By branch, counted from the lowest at each wavevector, the first 6 carry 20, 30, 22, 7, 6 and 3%, and the other 18 together 11%.", "These are the 8 modes with the largest shares of the heat on this mesh of 1,210 wavevectors, each with its number of equivalent wavevectors, its frequency, speed and lifetime, and their joint share: branch 2 at q = (1/11, 0, 0), ×4, 15 cm⁻¹, 2.5 km/s, 81 ps, 13.4%; branch 3 at q = (1/11, 0, 0), ×4, 25 cm⁻¹, 4.3 km/s, 22 ps, 10.6%; branch 3 at q = (0, 0, 1/5), ×2, 26 cm⁻¹, 3.4 km/s, 24 ps, 4.5%; branch 1 at q = (1/11, 0, 1/5), ×8, 15 cm⁻¹, 1.6 km/s, 26 ps, 3.5%; branch 1 at q = (1/11, 0, 0), ×4, 14 cm⁻¹, 2.4 km/s, 24 ps, 3.5%; branch 2 at q = (1/11, 0, 1/5), ×8, 23 cm⁻¹, 2.3 km/s, 11 ps, 2.9%; branch 2 at q = (1/11, 1/11, 1/5), ×8, 20 cm⁻¹, 1.7 km/s, 20 ps, 2.6%; branch 2 at q = (1/11, 1/11, 0), ×4, 22 cm⁻¹, 2.3 km/s, 20 ps, 2.4%. The modes nearest Γ also stand for the longer waves that the mesh misses, so their shares, and those of the lowest frequencies, depend on the mesh. The four-phonon rates are sampled at random, so the lifetime and share of a mode that is scattered mostly that way can be far off.", "It would be 69% higher without four-phonon scattering, the same with one isotope of each element, and the same by relaxation times, which treat every collision as resisting the flow. Tunnelling between modes gives 27% of it, or 0.22 W/(m K), which is left out of the shares of the heat above. Our own correction for the longest sound waves, which phono3py's mesh samples poorly, gives 14% of the conductivity. In grains of 100 nm, whose walls scatter every phonon, it is 0.64 W/(m K), or 79% as much. Of the heat in those grains, tunnelling aside, half is carried below 35 cm⁻¹ and nine tenths below 99, and the lowest three branches carry 63%. With the bulk crystal's tunnelling, the conductivity within such a grain is 0.72 W/(m K) along a, 0.72 along b and 0.49 along c. Tunnelling isn't calculated again for the mean values without four-phonon scattering, with one isotope of each element and in grains, but is held at 0.22 W/(m K).", "By the fitted force constants, the lowest optical mode at Γ is 45 cm⁻¹, moving the atoms mostly perpendicular to c, with 46% of its kinetic energy on Hg, 39% on Cu and 15% on S; and the lowest mode of the waves that double the cell, at q = (1/2, 0, 1/2), is 36 cm⁻¹, moving the atoms mostly along c, with 90% of its kinetic energy on Hg. Under 40 cm⁻¹ the fit can be off by tens of cm⁻¹, and can hide a weak instability.", "At 600 K its phonons are strongly damped. Heat then also shifts their frequencies, which is left out, and can change the value by a third or more.", "A separate calculation of its harmonic spectrum, by frozen waves, found no imaginary mode at its own wavevectors."]}, "run_times": {"this_property": ["Drawing of randomly displaced supercells: 2 s on 4 vCPUs (AMD EPYC).", "r²SCAN single point, 70 runs: from 8 s (40 atoms, 9 k-points) to 22 s (40 atoms, 24 k-points) on 16 vCPUs (AMD EPYC), summing to 14 min.", "r²SCAN single point, 74 runs: from 14 s (24 atoms, 12 k-points) to 31 s (32 atoms, 12 k-points) on 4 vCPUs (AMD EPYC), summing to 28 min.", "r²SCAN DFPT permittivity and Born charges with their ground state (8 atoms, 245 k-points, 980-point k-mesh for the density and further k-points of its own for the field's response): 46 s on 16 vCPUs (AMD EPYC).", "phono3py and FourPhonon, phonon Boltzmann transport with three-phonon scattering and randomly sampled four-phonon processes, after a fit of force constants to given forces (8 atoms, 1,210 three-phonon q-points): 2.9 min on 16 vCPUs (Intel Xeon).", "Together these used 6.6 vCPU-hours."]}}